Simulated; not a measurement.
{"formula": "Rb2Ni2NpS4", "space_group": "C2/m", "property": "relaxed structure and formation energy", "method": {"name": "r²SCAN", "program": "dft", "known_error": "On compounds of Pa to Cm in our tests, with or without rVV10, it missed over 50 measured formation enthalpies by 0.07 to 0.08 eV per atom and 147 volumes by 2.2% on average."}, "notes": ["A learned potential took the relaxation's first steps, and DFT finished it. No distortion of lower symmetry was looked for, except any that an order of spins or orbitals brings, so the crystal may be unstable against one.", "The values with spin–orbit coupling rest on a further run, with no atom moved and the spins started along c. All the others leave it out. With Pa to Cm we haven't tested the coupling's effect on the formation energy against measurement, and it can differ much between functionals and between programs.", "The hull is built from a list of measured and predicted phases of these elements, in the same method. Most of those were relaxed by a learned potential and then loosely by DFT, which in a few left the potential's cell as it was.", "In our tests the cohesive energies of 22 transition metals missed by 0.4 eV per atom on average, and a compound carries its elements' errors in proportion.", "In our tests the cohesive energies of Th to Cm missed by up to 1 eV per atom.", "The states at the Fermi level are averaged over about 0.1 eV.", "A label such as S1 counts that element's sites, in the structure's order.", "The formation energy is relative to bcc Rb, ferromagnetic fcc Ni, α-Np and orthorhombic S₈.", "Our list of phases has no other structure of this formula, so none was compared.", "A partly filled 5f shell has several states in r²SCAN, and a calculation can end in one that is up to 0.1 eV per atom above the lowest, with another gap and another ranking of the magnetic orders. In our tests, r²SCAN's volumes for metals with moments on uranium, plutonium or americium ran from 6% too small to 15% too large.", "The moments on neptunium are the spins alone, without the orbital moment, which opposes the spin and is usually as large or larger. The real moments on neptunium, and their order, may be quite different, and in many such metals they vanish.", "Neptunium has no stable isotope, so this crystal is radioactive.", "DFT can miss strong correlation in the 5f bands of neptunium, so the real states at the Fermi level may be quite different.", "r²SCAN can give a metal moments that are too large, or that the real one lacks, and can choose the wrong order."], "caution": "Some of these results are doubtful; see the notes after them.", "structure": {"cell": {"a": 14.509, "b": 3.902, "c": 7.878, "beta": 109.89}, "sites": [["Rb", "4i", 0.1344, 0, 0.5544], ["Ni", "4i", 0.3143, 0, 0.0144], ["Np", "2a", 0, 0, 0], ["S", "4i", 0.1994, 0, 0.1578], ["S", "4i", 0.4711, 0, 0.222]], "relaxed_in": "r²SCAN", "before_relaxation": {"source": "a calculated one from the Alexandria database", "space_group": "C2/m", "cell": {"a": 14.2, "b": 3.891, "c": 7.821, "beta": 108.8}, "sites": [["Rb", "4i", 0.1373, 0, 0.561], ["Ni", "4i", 0.3175, 0, 0.0122], ["Np", "2a", 0, 0, 0], ["S", "4i", 0.1971, 0, 0.1512], ["S", "4i", 0.4757, 0, 0.2193]]}}, "values": {"formation_energy_eV_per_atom": -1.282, "energy_above_hull_meV_per_atom": 28, "cohesive_energy_eV_per_atom": 4.28, "band_gap_eV": 0.0, "states_at_fermi_level_per_eV_per_atom": 0.41, "unenhanced_sommerfeld_coefficient_mJ_per_K2_per_mol_of_atoms": 0.96, "density_g_per_cm3": 5.18, "volume_Å3_per_atom": 23.3, "magnetic_order": "ferrimagnetic", "kind_of_order_is_decided_in_this_method": false, "net_moment_μB_per_formula_unit": 1.0, "formation_energy_with_spin_orbit_eV_per_atom": -1.27, "band_gap_with_spin_orbit_eV": 0.0, "states_at_fermi_level_with_spin_orbit_per_eV_per_atom": 0.44, "dimensions_of_bonding": 3, "is_polar": false, "nearest_neighbours_Å": {"Ni–S": 2.31, "Np–S": 2.73, "Rb–S": 3.32}, "neighbours": {"Rb": "7 S at 3.32 to 3.56 Å", "Ni": "4 S (2 at 2.31 and 2 at 2.35 Å) and 2 Ni at 2.66 Å [NiS₄ tetrahedron, angles 106 to 113°]", "Np": "6 S (2 at 2.73 and 4 at 2.75 Å) [NpS₆ octahedron, angles 86 to 94°]", "S1": "3 Ni (1 at 2.31 and 2 at 2.35 Å), 1 Np at 2.73 Å and 3 Rb (2 at 3.32 and 1 at 3.56 Å)", "S2": "1 Ni at 2.31 Å, 2 Np at 2.75 Å and 4 Rb (2 at 3.33 and 2 at 3.47 Å)"}, "shortest_distances_of_other_pairs_Å": {"Ni–Np": 3.36, "Rb–Ni": 3.68, "Rb–Rb": 3.7, "Np–Np": 3.9}, "lowest_mixture_of_other_formulas": [{"formula": "Rb2Ni3S4", "space_group": "Fmmm", "share_of_atoms": 0.5, "formation_energy_eV_per_atom": -0.878, "structure_is_from": "the Materials Project"}, {"formula": "RbNpS2", "space_group": "R-3m", "share_of_atoms": 0.444, "formation_energy_eV_per_atom": -1.961, "structure_is_from": "Alexandria"}, {"formula": "Ni", "share_of_atoms": 0.056}], "energy_above_that_mixture_meV_per_atom": 28}, "notes_on_the_results": {"notes": ["Through its 4 S, Ni shares edges with 2 Ni and 2 Np, and corners with 2 Ni (Ni–S–Ni 113°) and 1 Np. Through its 6 S, Np shares edges with 4 Ni and 2 Np, and corners with 2 Ni. That count leaves out Rb.", "The magnetic order is undecided, since the lowest states are too close to rank with confidence.", "The gap depends on the order: in r²SCAN and on the same k-points, another state, with opposed spins and no net moment, has a gap of 0.57 eV."]}, "run_times": {"relaxation_and_ground_state": ["The learned potential PET-OMat, first guess at the structure, which DFT may not use (9 atoms): 8 s on 4 vCPUs (AMD EPYC).", "r²SCAN single point (9 atoms, 60 k-points, spin-polarised): 51 s on 4 vCPUs (Intel Xeon).", "r²SCAN single point, 17 runs (spin-polarised): from 10 s (9 atoms, 225 k-points, light settings) to 8.2 min (18 atoms, 120 k-points, light settings) on 16 vCPUs, summing to 24 min.", "r²SCAN relaxation, 2 runs (spin-polarised): 3.8 min (9 atoms, 200 k-points, 11 steps) and 4.0 min (18 atoms, 48 k-points, 8 steps) on 16 vCPUs.", "r²SCAN single point with band energies, 2 runs (9 atoms, 512 k-points, spin-polarised): 44 s (bands at 333 k-points) and 1.8 min (bands at 60 k-points) on 16 vCPUs.", "r²SCAN single point with density of states (9 atoms, 108 k-points, 864-point k-mesh for the density of states, spin-polarised): 20 s on 16 vCPUs (AMD EPYC).", "r²SCAN+SOC single point with density of states (9 atoms, 108 k-points, 864-point k-mesh for the density of states): 2.3 min on 16 vCPUs (AMD EPYC).", "Together these used 9.9 vCPU-hours."]}}